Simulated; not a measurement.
{"formula": "TlAlGeS3", "space_group": "P2_1/m", "property": "point defect", "of": {"defect": "S on Al's site"}, "method": {"name": "r²SCAN supercell at one k-point, searched from several starting structures in PBEsol, corrected for its size, and set against HSE06's band edges", "program": "VASP 6.6.1, with our DFT code for the band edges and the permittivity, and pydefect 0.10.1 for the correction"}, "notes": ["Charges from +3 to −1 were calculated, in a supercell of 48 atoms whose images lie 10.5 Å apart. There, at one mean-value k-point, away from Γ, VASP relaxed 19 defect structures with PBEsol, and then, with r²SCAN, the best at each charge that the defect held. A relaxation stops, often at its first step in the second functional, once it is predicted to gain under 4 meV more in the first or 8 meV in the second, and that gain is counted. One that runs out of steps may have up to 50 meV left. The size correction (after Kumagai and Oba) uses a static permittivity of 14 to 29 by axis.", "Only the nearest neighbours are listed, so longer bonds may be left out.", "The remaining notes are on the crystal's structure and ground state.", "With spin–orbit coupling a gap in r²SCAN is usually too narrow, so it needn't be nearer the real one than the gap without."], "caution": "Some of these results are doubtful; see the notes after them.", "structure": {"cell": {"a": 8.073, "b": 3.593, "c": 10.081, "beta": 110.19}, "sites": [["Tl", "2e", 0.2228, 0.25, 0.2556], ["Al", "2e", 0.6257, 0.25, 0.1481], ["Ge", "2e", 0.1456, 0.25, 0.5592], ["S", "2e", 0.152, 0.25, 0.7917], ["S", "2e", 0.5937, 0.25, 0.9055], ["S", "2e", 0.6422, 0.25, 0.3962]], "relaxed_in": "r²SCAN", "starting_structure": "a calculated one from the Open Quantum Materials Database"}, "values": {"host_band_gap_eV": 1.11, "stable_charges": [0, -1], "transition_levels": [{"charges": "0/-1", "above_valence_band_eV": 0.01, "below_conduction_band_eV": 1.1, "kind": "shallow acceptor"}], "formation_energy_with_fermi_level_at_valence_band_top_eV": {"+1": 3.4, "0": 3.21, "-1": 3.22}, "formation_energy_with_fermi_level_in_mid_gap_eV": 2.67, "growth_for_these_energies": {"favours_the_defect": "most", "chemical_potentials_from_elements_at_0_K_eV": {"S": -0.61, "Al": -2.3}, "in_equilibrium_with": ["the phases into which the crystal would decompose, in its place", "elemental Ge", "solid Tl₃Al₇S₁₂ from the Materials Project", "solid TlAlS₂ from the Materials Project", "solid Tl₂Ge₂S₅ from the Materials Project"]}}, "ground_state": {"method": "r²SCAN", "program": "our DFT code", "energy_above_hull_meV_per_atom": 59, "magnetic_order": "none"}, "notes_on_the_results": {"notes": ["Aligned by the mean electrostatic potential, HSE06's valence-band top lies 0.13 eV below r²SCAN's, and its conduction-band bottom 0.08 eV above r²SCAN's, whose gap is 0.90 eV with the supercell's settings. These values leave out spin–orbit coupling, which narrows the ground state's gap by 0.20 eV. Unless it is said below, a deep level stays put while those edges move, so its depth changes by that edge's shift.", "The level (0/−1) is shallow: no deeper state of its hole was found by a search that began in PBEsol, and a hydrogen-like model with a calculated band mass of 0.47 free-electron masses binds it by roughly 0.014 eV. No positive state was found to be stable in the gap (though the crossing (+1/−1) lies only 0.09 eV inside the valence band).", "At a charge of −1, it has 2 S at 2.10 Å, where Al had 6 S at 2.37 to 2.46 Å (of which 4 S are now 3.04 to 3.20 Å away), and lies 0.7 Å off the site, and one S atom has moved 0.9 Å away from the defect's site.", "At a charge of +1 it or the atoms near it can rearrange, but the best such structure that was found misses being stable by 0.19 eV where it comes nearest: it has 6 S at 2.23 to 2.61 Å, where Al had 6 S at 2.37 to 2.46 Å.", "These energies put the crystal 59 meV per atom above its competing phases of other formulas, so it is taken as level with them, which narrows the chemical potentials' range or fixes them.", "No growth is in equilibrium with so unstable a crystal. Its own atoms' chemical potentials are on average 0.06 eV higher than those that are used, and one element's may be many times that, which would shift the formation energies, but not the levels.", "The remaining notes are on the crystal's structure and ground state.", "Without spin–orbit coupling, a narrow gap in r²SCAN of a compound of Sb, Te, Hg or Tl can be too wide as well as too narrow."], "on_the_method": {"known_error": "This sort of defect wasn't checked systematically, but donors' levels deeper than 0.1 eV were 0.4 eV from measured ones on average, and anion vacancies' 0.6 eV; formation energies were 0.5 eV off for Schottky and Frenkel pairs, nearly all in halides, and a like calculation of neutral oxygen vacancies was 0.8 eV off."}}, "run_times": {"this_property": ["Our DFT code, r²SCAN single point, 2 runs (12 atoms): 10 s (40 k-points) and 19 s (144 k-points) on 4 vCPUs (Intel Xeon).", "Our DFT code, HSE06 single point with band energies (12 atoms, 70 k-points, bands at 5 k-points): 5.9 min on 16 vCPUs (Intel Xeon).", "Our DFT code, r²SCAN single point with band energies (12 atoms, 70 k-points, bands at 4 k-points): 11 s on 4 vCPUs (Intel Xeon).", "Our DFT code, r²SCAN DFPT Γ-point phonons, permittivity and Born charges with their ground state (12 atoms, 72 k-points, further k-points of its own for the field's response): 58 s on 16 vCPUs (AMD EPYC).", "Our DFT code, r²SCAN DFPT Γ-point phonons with their ground state (12 atoms, 336 k-points): 74 s on 16 vCPUs (Intel Xeon).", "pydefect, finite-size charge corrections, 18 runs: 2 to 3 s each on 4 vCPUs (AMD EPYC), summing to 37 s.", "Its runs, timed or not, include those on the perfect crystal, and any on an element, but not those behind its hull of competing phases."]}}